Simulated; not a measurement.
{"formula": "Nb3Au", "space_group": "Pm-3n", "property": "relaxed structure and ground state", "method": {"name": "r²SCAN+D4", "program": "dft", "in_general": "The crystal is relaxed with density functional theory in a plane-wave PAW code, using r²SCAN+D4, with spin. That is r²SCAN, a meta-GGA functional, with the D4 correction for dispersion forces. DFT starts from a learned potential's guess (PET-MAD or PET-OMat) where that lies near the starting structure, and from the starting structure too where the guess goes far. A few collinear magnetic orders are tried wherever a moment survives, and the relaxation keeps the starting symmetry unless such an order lowers it. All this is at 0 K, for perfectly ordered crystals, without zero-point energy, spin–orbit coupling or a Hubbard U. D4 adds an attraction between pairs of atoms, whose strength goes by their elements, their numbers of neighbours and their estimated charges, and a term for triples. For many elements the pairs' strength can change abruptly with the number of neighbours, which put steps of up to 40 meV per atom in the energies of their measured crystals as we scaled the cells. Such steps turned up with Be, Na, Mg, K, Ca, Cr, Mn, Fe, Co, Ni, Rb, Sr, Tc, Ru, Pd, In, Sn, Cs, Ba, Eu, Re, Os, Tl and Pb, though seldom with some of them. Smaller ones, of up to about 7 meV per atom, also turned up with some of the other elements, most often Mo and W."}, "caution": "Some of these results are doubtful; see the notes after them.", "structure": {"cell": {"a": 5.208}, "sites": [["Nb", "6c", 0.25, 0, 0.5], ["Au", "2a", 0, 0, 0]], "relaxed_in": "r²SCAN+D4", "starting_structure": "a measured one from the Crystallography Open Database", "before_relaxation": {"space_group": "Pm-3n", "cell": {"a": 5.208}, "sites": [["Nb", "6c", 0.25, 0, 0.5], ["Au", "2a", 0, 0, 0]]}}, "values": {"volume_Å3_per_atom": 17.66, "density_g_per_cm3": 11.18, "formation_energy_eV_per_atom": -0.129, "band_gap_eV": 0.0, "magnetic_order": "ferromagnetic", "net_spin_moment_μB_per_formula_unit": 0.64, "largest_atomic_spin_moment_μB": 0.13}, "measured": ["Measured at an unlisted temperature: a = 5.208 Å (Flükiger et al., Physics Letters A, 1969; COD 1510254). The relaxed volume is the same."], "notes_on_the_results": {"notes": ["Relaxed Nb₃Au: space group Pm-3n, 8 atoms in the primitive cell, 17.66 Å³ per atom, 11.18 g/cm³", "Neighbours: Nb has 10 Nb (2 at 2.60 and 8 at 3.19 Å) and 4 Au at 2.91 Å. Au has 12 Nb at 2.91 Å [icosahedron].", "Formation energy: −0.129 eV per atom, from bcc Nb (space group Im-3m) and fcc Au (space group Fm-3m).", "Magnetism: undecided, since the lowest states are too close to rank with confidence. One has no moments, and the results here are for another, which is ferromagnetic, with a net moment of 0.64 μB per formula unit (μ₀M = 0.106 T). The moments within atomic spheres, whose radii are about 0.4 of each atom's shortest bond and so grow with it, are Nb 0.13, Au 0.03 μB. DFT often gives a metal weak moments that the real one lacks, so these may not be real.", "This is the lowest state found from seven collinear starts. On the structure relaxed from parallel spins, rougher runs with fewer k-points give the states these energies in meV per Nb: parallel, 0; no moments, +1.9. With the full k-points, and relaxed only where that promised a gain, the best other state lies 1.2 meV per Nb higher.", "Band gap (r²SCAN+D4): none, so it is a metal. The density of states at the Fermi level, averaged over about 0.1 eV, is 1.41 per eV per atom. Its spin polarisation is 12%, in favour of the majority spin."]}, "run_times": {"this_calculation": ["r²SCAN+D4 single point, 8 runs: from 5 s (8 atoms, 54 k-points, spin-polarised) to 47 s (16 atoms, 128 k-points, spin-polarised, light settings) on 4 vCPUs, summing to 2.2 min.", "r²SCAN+D4 single point, 2 runs (16 atoms, 128 k-points, spin-polarised, light settings): 13 to 16 s each on 16 vCPUs (AMD EPYC).", "r²SCAN+D4 relaxation (8 atoms, 256 k-points, spin-polarised, 5 steps): 21 s on 4 vCPUs (Intel Xeon).", "r²SCAN+D4 single point with band energies (8 atoms, 686 k-points, bands at 78 k-points, spin-polarised): 10 s on 16 vCPUs (Intel Xeon).", "Together these used 20 vCPU-minutes."]}}